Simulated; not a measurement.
{"step": "(Cp)* → cyclo[CCHCHCHCH]* + H*", "abbreviations": {"Cp": "cyclopentadienyl, C5H5"}, "face": "Cu(111)", "about": "Part of a network of reactions for the thermal atomic layer deposition of Cu on itself. The slab was cut from the crystal at rev-vdW-DF2's lattice (a = 3.608 Å), and is 6.2 Å thick, with its lowest 50% of atoms held. In rev-vdW-DF2's tests of this slab with Cl, CO and an adatom, a finer k-mesh than the energies' moved an energy of adsorption by up to 0.02 eV (1.4%), a wider cell (where the site was the same) by 0.03 eV (2.2%), and more held layers by 0.04 eV (3.0%), where the percentages are of those energies' mean size.", "method": "Plane-wave PAW DFT in our DFT code. rev-vdW-DF2 made the structures and vibrations, from starts that learned potentials proposed, and r²SCAN+rVV10, optB88-vdW and RPBE are single points on those structures. optB88-vdW is close kin to rev-vdW-DF2, so their agreement shows little, and RPBE has no dispersion, so it binds large fragments too weakly. A star marks what is adsorbed. Each fragment is alone in its cell on a clean face, where a film that grows is crowded and rough. Energies are electronic, with no zero-point energy unless they say so. The slab is Cu64, with its lowest 32 atoms held, in a cell of 0.90 nm² by 25 Å, with a dipole correction. Its k-mesh is 2×2 shifted for structures and 4×4 shifted for energies, which are extrapolated from a Gaussian smearing of 0.2 eV. Each energy had a search for lower electronic states. rev-vdW-DF2's also tested for a magnet, and the other methods have spin only where it found one. Wavenumbers are with the slab held still, so by the reduced mass the stretch of a bond to one of its atoms is too low, by up to about half where that atom is much the lighter. Reactants and products are each at their lowest found, and apart, from runs that aren't among those timed here. Atoms count as bonded within 1.22 times the sum of their covalent radii plus 0.1 Å, and hollows of different stacking aren't told apart.", "search": "The learned potential PET-MAD began 18 scans and 40 guesses with the bonds half made, and refined the lowest, which it also tried at 24 other places. Another learned potential climbed from 32 copies of the lowest tops. DFT tried 2 of the lowest paths, and a lower one may exist. Moves between sites and conformers are taken to be faster than the step. One calculator jumped between all these structures, which is the likely cause of any warning on its trajectory's energy.", "known_errors": ["Against 15 barriers of small molecules on Ru, Rh, Ir and NiAl, derived from measurements (three are those of functionals that match molecular beams, one of them RPBE), the mean absolute error was 0.41 eV (46% of the mean size) in rev-vdW-DF2, 0.50 (55%) in r²SCAN+rVV10, 0.35 (39%) in optB88-vdW and 0.16 (18%) in RPBE. On average rev-vdW-DF2 put the 7 from the gas 0.56 eV (77%) too low, the 5 splittings on the surface 0.29 eV (31%) too low and the 3 recombinations 0.28 eV (22%) too high. In rev-vdW-DF2, 29 differences between them of over 0.2 eV (0.87 on average) were 58% off, and 86% had the right sign. So rev-vdW-DF2 missed our pass mark (0.2 eV and 25%, with differences under 50% off and 85% right in sign). RPBE met it. Trends between faces are barely tested. No measured case had a halogen, a precursor or a large ligand, or was on Mo or a silicide.", "A random 162 steps were searched again on PET-MAD alone, about three times as hard and from another seed. In rev-vdW-DF2 its top was over 0.1 eV lower (about 14% of a typical barrier) in 24, and that much higher in 11. Only 10 of the lower ones were converged saddles that lead to the products, and those were at most 0.5 eV lower.", "As a test of the program alone, VASP made r²SCAN+rVV10 single points on the same structures for 1099 steps of smaller fragments without spin. Its barriers differed from our DFT code's by a mean 0.004 eV (0.6% of their mean size), and by at most 0.03."], "outcome": "The top is a saddle that was converged on DFT's forces, with a negative curvature along its mode. DFT relaxations from its two sides gave the structures before and after it. Those could stop at 0.05 eV/Å, so either may be a shelf and no true minimum.", "top_above_the_reactants_eV": {"rev-vdW-DF2": 1.86, "r²SCAN+rVV10": 1.89, "optB88-vdW": 1.93, "RPBE": 1.89, "range": "0.07 eV, 4% of their mean size (0.07 eV without RPBE)"}, "reaction_energy_eV": {"rev-vdW-DF2": 1.16, "r²SCAN+rVV10": 1.08, "optB88-vdW": 1.2, "RPBE": 1.2, "range": "0.12 eV, 10% of their mean size (0.12 eV without RPBE)", "signs": "agree"}, "rates": {"about": "By transition-state theory, at kT/h over the highest in free energy of the top and the two sides, with no tunnelling, diffusion or count of equivalent paths. Where two fragments meet, a constant is per site, and is to be multiplied by both coverages. The adsorbate's atoms vibrate harmonically on a rigid slab, with imaginary modes and those under 50 cm⁻¹ raised to that, which understates the entropy of what is loosely bound.", "°C": [200, 300, 400], "forward": {"rev-vdW-DF2_zero_point_change_to_the_top_eV": -0.19, "rev-vdW-DF2_prefactor_over_the_top_at_300_°C_per_s": "4.4e+12", "log10_rate_constant_per_s": {"rev-vdW-DF2": [-5.2, -2.1, 0.2], "r²SCAN+rVV10": [-5.5, -2.3, 0.0], "optB88-vdW": [-5.9, -2.6, -0.3], "RPBE": [-5.5, -2.3, 0.0], "range": [0.7, 0.5, 0.5], "range_without_RPBE": [0.7, 0.5, 0.5]}}, "backward": {"rev-vdW-DF2_zero_point_change_to_the_top_eV": -0.04, "rev-vdW-DF2_prefactor_over_the_top_at_300_°C_per_s": "1.8e+13", "log10_rate_constant_per_s": {"rev-vdW-DF2": [6.1, 7.4, 8.4], "r²SCAN+rVV10": [5.0, 6.5, 7.6], "optB88-vdW": [5.9, 7.3, 8.2], "RPBE": [6.2, 7.5, 8.4], "range": [1.2, 1.0, 0.8], "range_without_RPBE": [1.1, 0.9, 0.8]}}}, "in_rev-vdW-DF2": {"apart": {"(Cp)*": "C to 1 Cu (×3)", "cyclo[CCHCHCHCH]*": "C to 2 Cu; C to 1 Cu (×2)", "H*": "H to 3 Cu"}, "along_the_path": {"before": {"eV_against_the_top_on_the_structures_mesh": -1.89, "parting_C9–H10_Å": 1.09, "bonded": "C to 1 Cu (×4)"}, "top": {"eV_against_the_top_on_the_structures_mesh": 0.0, "parting_C9–H10_Å": 1.81, "bonded": "C to 1 Cu (×2); C to 2 Cu; H to 1 Cu"}, "after": {"eV_against_the_top_on_the_structures_mesh": -0.64, "parting_C9–H10_Å": 2.96, "bonded": "C to 1 Cu (×3); C to 2 Cu; H to 3 Cu"}}, "at_the_top": {"bonds_to_the_slab_Å": {"C1–Cu(s)": [2.11], "C7–Cu(s)": [2.12], "C9–Cu(s)": [2.02, 2.35], "H10–Cu(s)": [1.58]}, "own_bonds_Å": {"C1–C3": 1.44, "C3–C5": 1.4, "C5–C7": 1.44, "C1–C9": 1.44, "C7–C9": 1.45}, "bader_charge_e": -0.56, "bader_charges_e": {"C1": -0.14, "C3": -0.07, "C5": -0.06, "C7": -0.14, "C9": -0.27}, "work_function_eV": {"clean": 5.02, "with_it": 4.6}, "d_band_centre_of_the_bonded_atoms_when_clean_eV": -2.44, "largest_move_of_a_slab_atom_Å": 0.14, "wavenumbers_cm-1": "1030i 57 89 130 149 239 303 474 568 585 671 721 741 797 803 845 976 991 1031 1079 1137 1246 1269 1340 1402 1477 3067 3078 3110 3128", "structure_Å": "C1 0.00 0.00 2.07; H2 0.26 1.05 2.22; C3 0.76 -1.10 2.61; H4 1.76 -1.03 3.02; C5 -0.06 -2.23 2.64; H6 0.20 -3.21 3.05; C7 -1.35 -1.88 2.11; H8 -2.27 -2.44 2.29; C9 -1.31 -0.48 1.72; H10 -2.16 1.05 1.26; Cu(s) 0.18 0.02 -0.03; Cu(s) -1.22 -2.28 0.03; Cu(s) -2.47 -0.01 0.14"}}, "run_times": ["a search for a fragment's poses with the learned potential PET-MAD (74 atoms): 394 s on 16 vCPUs (Intel Xeon).", "a search for a step's saddles with the learned potential PET-MAD (74 atoms): 878 s on 16 vCPUs (Intel Xeon).", "rev-vdW-DF2 search for a saddle and its ends in our DFT code, with the learned potential PET-MAD choosing the steps, 2 runs (74 atoms): 510 to 716 s each on 16 vCPUs (Intel Xeon).", "rev-vdW-DF2 relaxation of a slab in our DFT code (64 atoms): 33 s on 16 vCPUs (AMD EPYC).", "rev-vdW-DF2 single point on a slab in our DFT code, with a search for lower electronic states, 3 runs (64 to 74 atoms): 22 to 408 s each on 16 vCPUs (AMD EPYC).", "r²SCAN+rVV10 single point on a slab in our DFT code, with a search for lower electronic states, 2 runs (64 to 74 atoms): 197 to 210 s each on 16 vCPUs (AMD EPYC).", "optB88-vdW single point on a slab in our DFT code, with a search for lower electronic states, 2 runs (64 to 74 atoms): 73 to 103 s each on 16 vCPUs (AMD EPYC, Intel Xeon).", "RPBE single point on a slab in our DFT code, with a search for lower electronic states, 2 runs (64 to 74 atoms): 50 to 84 s each on 16 vCPUs (AMD EPYC).", "searches for saddles and their ends with a learned potential, and not DFT (74 atoms): 33 s on one shared H100.", "rev-vdW-DF2 force constants of an adsorbate by finite differences in our DFT code, 2 runs (74 atoms): 620 to 960 s each on 16 vCPUs (AMD EPYC, Intel Xeon)."]}